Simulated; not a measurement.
{"formula": "KAcTeSe", "space_group": "R3m", "property": "effective masses", "method": {"name": "r²SCAN+rVV10 without spin–orbit coupling or phonons, as the bare bands' conductivity masses, averaged over each edge's carriers at 300 K", "program": "Our DFT code and BoltzTraP2 26.3.1", "known_error": "In our tests against HSE06 with spin–orbit coupling, r²SCAN's mean masses were 8% off for the electrons of 12 semiconductors and 13% off for the holes of nine, which were mostly too light."}, "notes": ["A carrier's mass is the harmonic mean over directions.", "The distance to the next band is the least at one k-point, among the states within 0.1 eV of the edge.", "Spin–orbit coupling on its heavy atoms can change the masses markedly.", "Spin–orbit coupling splits a degenerate valence top, and can make the holes' density-of-states mass lighter.", "Coordinates of k are in the reciprocal axes of the conventional cell.", "The remaining notes are on the crystal's structure and ground state.", "The gap in r²SCAN+rVV10 is typically 20 to 30% too narrow, by our tests.", "With spin–orbit coupling a gap in r²SCAN+rVV10 is usually too narrow, so it needn't be nearer the real one than the gap without."], "structure": {"cell": {"a": 4.679, "c": 23.554}, "sites": [["K", "3a", 0, 0, 0], ["Ac", "3a", 0, 0, 0.4904], ["Te", "3a", 0, 0, 0.2393], ["Se", "3a", 0, 0, 0.7561]], "relaxed_in": "r²SCAN+rVV10", "starting_structure": "a calculated one from the Alexandria database"}, "values": {"electron_mass_mₑ": 0.53, "electron_masses_by_direction_mₑ": {"in the ab plane": 0.5, "along c": 0.62}, "electron_density_of_states_mass_mₑ": 1.3, "effective_density_of_conduction_states_at_300_K_per_cm3": 3.9e+19, "conduction_bottom_at": "zone-boundary point k = (0, 0.5, 1)", "distance_to_the_next_conduction_band_eV": 1.9, "hole_mass_mₑ": 1.1, "hole_masses_by_direction_mₑ": {"in the ab plane": 0.83, "along c": 3.2}, "hole_density_of_states_mass_mₑ": 1.9, "effective_density_of_valence_states_at_300_K_per_cm3": 6.6e+19, "valence_top_at": "Γ", "distance_to_the_next_valence_band_eV": 0.0}, "ground_state": {"method": "r²SCAN+rVV10", "program": "our DFT code", "energy_above_hull_meV_per_atom": 10, "magnetic_order": "none"}, "repeats": [{"of": "a calculation of effective masses", "report": ["Carrier masses, on the structure that our DFT code relaxed, by BoltzTraP2 on VASP's bands in r²SCAN+rVV10 without spin–orbit coupling, whose gap is 2.30 eV. They are averaged over the carriers in all of a band edge's valleys at 300 K, with one relaxation time. Below, k is in the reciprocal axes of the conventional cell.", "Electrons, whose edge lies at the zone-boundary point k = (0, 0.5, 1): 0.50 mₑ in the ab plane and 0.62 along c, with a harmonic mean of 0.53. Their density-of-states mass, with all bands and valleys, is 1.34 mₑ. At the edge's own wavevector, the next band lies 2.20 eV higher. Among the states within 0.1 eV of the edge, that vertical distance falls to about 1.90 eV.", "Holes, whose edge lies at Γ: 0.83 mₑ in the ab plane and 3.21 along c, with a harmonic mean of 1.10. Their density-of-states mass, with all bands and valleys, is 1.89 mₑ. Two bands meet at the edge, to within 5 meV.", "Each run chooses its own uniform k-mesh, which here has 392 points, so part of any difference from another run may be the mesh's."], "run_times": {"this_calculation": ["BoltzTraP2, band interpolation and Boltzmann transport (4 atoms, 4 bands, 726 irreducible k-points): 31 s on 4 vCPUs (AMD EPYC)."]}}], "notes_on_the_results": {"notes": ["Two bands meet at the valence top, to within 5 meV."]}, "run_times": {"this_property": ["Our DFT code, r²SCAN+rVV10 single point with band energies, 4 runs (4 atoms, 64 k-points): from 32 s (bands at 48 k-points) to 75 s (bands at 217 k-points) on 4 vCPUs (Intel Xeon), summing to 4.1 min.", "Our DFT code, r²SCAN+rVV10 single point with band energies, 2 runs (4 atoms, 64 k-points, bands at 320 k-points): 12 to 13 s each on 16 vCPUs (AMD EPYC).", "BoltzTraP2, band interpolation and Boltzmann transport (4 atoms, 4 bands, 712 irreducible k-points): 36 s on 4 vCPUs (AMD EPYC).", "Together these used 26 vCPU-minutes."]}}